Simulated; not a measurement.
{"formula": "Sr2P7I", "space_group": "P2_13", "property": "electronic permittivity and Born charges", "method": {"name": "HSE06 perturbation theory, with the ions held, on the structure from r²SCAN+rVV10", "program": "dft", "known_error": "In our tests of HSE06 on 19 crystals without moments, the electronic permittivity was typically 2% from the measured one, and at worst 35% too low."}, "notes": ["The indices and the reflectance, at normal incidence, hold well below the gap and above the vibrations, and the polarisability is by Clausius and Mossotti's relation.", "Tensors have x along a and y in the plane of a and b, and a Born tensor is that of the atom at its site's listed position, with a row for each direction of the field. An element's sites are numbered in the structure's order.", "The structure's stability wasn't tested in HSE06.", "The values leave out spin–orbit coupling.", "The remaining notes are on the crystal's structure and ground state.", "The gap in r²SCAN+rVV10 is typically 20 to 30% too narrow, by our tests."], "caution": "Some of these results are doubtful; see the notes after them.", "structure": {"cell": {"a": 9.95}, "sites": [["Sr", "4a", 0.0982, 0.0982, 0.0982], ["Sr", "4a", 0.8454, 0.8454, 0.8454], ["P", "4a", 0.2796, 0.2796, 0.2796], ["P", "12b", 0.0294, 0.6433, 0.0424], ["P", "12b", 0.0363, 0.6431, 0.6894], ["I", "4a", 0.6508, 0.6508, 0.6508]], "relaxed_in": "r²SCAN+rVV10", "starting_structure": "a calculated one from the Materials Project"}, "values": {"electronic_permittivity": 6.31, "refractive_index": 2.51, "principal_refractive_indices": [2.512, 2.512, 2.512], "birefringence": 0.0, "reflectance_below_the_gap": 0.185, "electronic_polarisability_Å3_per_formula_unit": 37.6, "electronic_permittivity_tensor": [[6.31, 0, 0], [0, 6.31, 0], [0, 0, 6.31]], "born_charges_e": [{"site": "Sr1", "mean": 3.24, "tensor": [[3.24, 0.08, 0.21], [0.21, 3.24, 0.08], [0.08, 0.21, 3.24]]}, {"site": "Sr2", "mean": 2.28, "tensor": [[2.28, -0.61, -0.46], [-0.46, 2.28, -0.61], [-0.61, -0.46, 2.28]]}, {"site": "P1", "mean": 0.01, "tensor": [[0.01, -0.34, -0.28], [-0.28, 0.01, -0.34], [-0.34, -0.28, 0.01]]}, {"site": "P2", "mean": -0.22, "tensor": [[-0.03, 0.17, 0.01], [0.27, -0.06, -0.45], [-0.07, -0.43, -0.57]]}, {"site": "P3", "mean": -1.08, "tensor": [[-0.97, 0.12, -0.03], [0.08, -1.03, -0.1], [-0.07, -0.06, -1.24]]}, {"site": "I", "mean": -1.64, "tensor": [[-1.64, -0.18, -0.06], [-0.06, -1.64, -0.18], [-0.18, -0.06, -1.64]]}]}, "ground_state": {"method": "r²SCAN+rVV10", "program": "dft", "energy_above_hull_meV_per_atom": 0, "magnetic_order": "none"}, "notes_on_the_results": {"notes": ["Those differ slightly, which adds to the error of any difference between the runs, and can by itself fail a check.", "The field's first k-mesh was too coarse, so HSE06's response is from a finer one.", "The remaining notes are on the crystal's structure and ground state.", "Learned potentials relaxed some other structures of this formula and put them higher, and DFT didn't calculate them, so one may still be lower."]}, "run_times": {"this_property": ["HSE06 single point (40 atoms, 4 k-points): 12 s on 16 vCPUs (AMD EPYC).", "HSE06 DFPT permittivity and Born charges with their ground state (40 atoms, 4 k-points): 9.2 min on 32 vCPUs (Intel Xeon).", "r²SCAN DFPT permittivity and Born charges with their ground state (40 atoms, 4 k-points): 85 s on 16 vCPUs (Intel Xeon).", "r²SCAN DFPT permittivity and Born charges with their ground state (40 atoms, 3×3×3 k-mesh, further k-points of its own for the field's response): 63 s on 16 vCPUs (Intel Xeon).", "HSE06 DFPT permittivity and Born charges with their ground state (40 atoms, 3×3×3 k-mesh, further k-points of its own for the field's response): 5.9 min on 32 vCPUs (Intel Xeon).", "Together these used 8.8 vCPU-hours."]}}